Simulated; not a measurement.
{"formula": "CaMg(AsO4)F", "space_group": "C2/c", "property": "point defect", "of": {"defect": "As vacancy"}, "method": {"name": "r²SCAN supercell at one k-point, searched from several starting structures in PBEsol, corrected for its size, and set against HSE06's band edges", "program": "VASP 6.6.1, with our DFT code for the band edges and the permittivity, and pydefect 0.10.1 for the correction"}, "notes": ["Charges from +3 to −5 were calculated, in a supercell of 80 atoms whose images lie 10.0 Å apart. There, at one mean-value k-point, away from Γ, VASP relaxed 66 defect structures with PBEsol, and then, with r²SCAN, the best at each charge that the defect held. A relaxation stops, often at its first step in the second functional, once it is predicted to gain under 4 meV more in the first or 8 meV in the second, and that gain is counted. One that runs out of steps may have up to 50 meV left. The size correction (after Kumagai and Oba) uses a static permittivity of 7.9 to 15.1 by axis.", "The remaining notes are on the crystal's structure and ground state.", "The gap in r²SCAN is typically 20 to 30% too narrow, by our tests."], "caution": "Some of these results are doubtful; see the notes after them.", "structure": {"cell": {"a": 6.698, "b": 8.944, "c": 7.066, "beta": 113.42}, "sites": [["Ca", "4e", 0, 0.3322, 0.25], ["Mg", "4a", 0, 0, 0], ["As", "4e", 0, 0.6787, 0.25], ["O", "8f", 0.1133, 0.2152, 0.6203], ["O", "8f", 0.179, 0.438, 0.9231], ["F", "4e", 0, 0.0818, 0.25]], "relaxed_in": "r²SCAN", "starting_structure": "a calculated one from the Materials Project"}, "values": {"host_band_gap_eV": 6.32, "stable_charges": [3, 2, 1, 0, -1, -2, -3, -4, -5], "transition_levels": [{"charges": "+3/+2", "above_valence_band_eV": 0.45, "below_conduction_band_eV": 5.87}, {"charges": "+2/+1", "above_valence_band_eV": 2.17, "below_conduction_band_eV": 4.14}, {"charges": "+1/0", "above_valence_band_eV": 3.0, "below_conduction_band_eV": 3.32}, {"charges": "0/-1", "above_valence_band_eV": 3.59, "below_conduction_band_eV": 2.72}, {"charges": "-1/-2", "above_valence_band_eV": 4.04, "below_conduction_band_eV": 2.27}, {"charges": "-2/-3", "above_valence_band_eV": 4.29, "below_conduction_band_eV": 2.03}, {"charges": "-3/-4", "above_valence_band_eV": 5.19, "below_conduction_band_eV": 1.12}, {"charges": "-4/-5", "above_valence_band_eV": 5.64, "below_conduction_band_eV": 0.68}], "formation_energy_with_fermi_level_at_valence_band_top_eV": {"+3": 0.61, "+2": 1.05, "+1": 3.23, "0": 6.22, "-1": 9.82, "-2": 13.86, "-3": 18.15, "-4": 23.34, "-5": 28.98}, "formation_energy_with_fermi_level_in_mid_gap_eV": 6.22, "growth_for_these_energies": {"favours_the_defect": "most", "chemical_potentials_from_elements_at_0_K_eV": {"As": -3.35}, "in_equilibrium_with": ["O₂ gas at 1000 K and 1 bar", "solid CaF₂ from the Materials Project", "solid Ca₅(AsO₄)₃F from the Materials Project", "solid MgO from the Materials Project"]}, "opposite_growth": {"chemical_potentials_from_elements_at_0_K_eV": {"As": 0.0}, "in_equilibrium_with": ["elemental As"], "adds_to_formation_energy_eV": 3.35}, "unpaired_electrons": {"+3": 0, "+2": 1, "+1": 0, "0": 1, "-1": 0, "-2": 1, "-3": 0, "-4": 1, "-5": 0}}, "ground_state": {"method": "r²SCAN", "program": "our DFT code", "energy_above_hull_meV_per_atom": 0, "magnetic_order": "none"}, "notes_on_the_results": {"notes": ["Aligned by the mean electrostatic potential, HSE06's valence-band top lies 0.83 eV below r²SCAN's, and its conduction-band bottom 0.39 eV above r²SCAN's, whose gap is 5.10 eV with the supercell's settings. Unless it is said below, a deep level stays put while those edges move, so its depth changes by that edge's shift.", "At a charge of −5, one Ca atom nearby moves 1.0 Å towards the site, and then has 3 O at 2.11 to 2.47 Å and 1 F at 2.46 Å, while one other Ca atom moves 1.0 Å towards the site. At a charge of −4, with one unpaired electron and 93% of the atoms' spin on two O, its 4 nearest O (at first 1.69 Å away) move by 0.1 to 0.4 Å outwards. At a charge of −3, one Ca atom nearby moves 1.0 Å towards the site, and then has 4 O at 2.11 to 2.55 Å and 1 F at 2.45 Å, while one other Ca atom moves 1.0 Å towards the site, and two O have formed a bond of 1.48 Å. At a charge of −2, with one unpaired electron and 93% of the atoms' spin on two O, one Ca atom nearby moves 1.0 Å towards the site, and then has 4 O at 2.20 to 2.50 Å and 1 F at 2.38 Å, while one other Ca atom moves 0.9 Å towards the site, and two O have formed a bond of 1.49 Å. At a charge of −1, one O atom nearby moves 1.6 Å, into the empty site, and then has 2 O at 1.44 Å.", "At a charge of +1 the defect can capture an electron from the conduction-band bottom, which frees 3.32 eV. Its luminescence isn't settled, since with the atoms held the charge of 0 didn't stay on the defect, so these numbers are only for information. The atoms then move, by 7.4 amu^½ Å in mass-weighted distance, and give 3.39 eV to phonons, which is more than that, so it gives off no light. Of that relaxation, 0.33 eV is the correction for the cell's size, mostly for the ions' polarisation beyond it. The motion and its forces are only those within the cell. By the forces that set off that motion, the phonons' mean energy is 16 meV, and so the Huang–Rhys factor is 214. The two states' parabolas cross 0.00 eV up, which is the classical barrier to capture without light. Any error in HSE06's gap passes into these energies.", "At a charge of −3 or above, the vacancy's holes can bond the anions around it in many ways. So further starting structures brought those anions together, or moved one towards the empty site. The most promising new structures, if any, were also relaxed in r²SCAN, and count where it finds them clearly lower. A still lower one isn't ruled out. At a charge of −5 the correction for the cell's size is 6.2 eV. It takes the charge as a point, and hasn't been tested here at so high a charge, so what rests on that state is less sure than usual.", "F₂ and O₂ are taken as no richer than at 1000 K and 1 bar, and all else is at 0 K. With the Fermi level less than 0.52 eV below the conduction-band bottom its energy is below zero, so it would form until it had pushed the Fermi level back.", "The size correction reaches 6.2 eV, so the energy at a charge of −3, −4 and −5 is less sure. The level (+3/+2) lies inside r²SCAN's own valence band, and would leave the gap if it moved with that edge to HSE06's. By this method, the last hole at a charge of +3 is bound hardly more deeply, if at all, than one that traps itself in the perfect crystal, which gains 1.13 eV with its self-interaction avoided. So it may belong or pass to the host, and that charge may not be stable. By this method, the last electron at a charge of −5 is bound hardly more deeply, if at all, than one that traps itself in the perfect crystal, which gains 0.97 eV with its self-interaction avoided. So it may belong or pass to the host, and that charge may not be stable. Its structure at a charge of +3, +2, +1 and 0 isn't described here, and may differ by bonds that are broken or made. Only the nearest neighbours are listed, so longer bonds may be left out. HSE06 often makes so wide a gap too narrow, by a few tenths of an eV or, in the widest, by over 2 eV, so levels may lie further from one edge or both than is given, and one just inside the true gap may be missed. The edges' error also passes into the formation energies of charged states, and of those with a shallow or localised carrier.", "The remaining notes are on the crystal's structure and ground state.", "The crystal's relaxation began in space group Cc with 16 atoms in the primitive cell, and ended within 0.03 Å of the higher symmetry of space group C2/c."], "on_the_method": {"known_error": "This sort of defect wasn't checked systematically, but donors' levels deeper than 0.1 eV were 0.4 eV from measured ones on average, and anion vacancies' 0.6 eV; formation energies were 0.5 eV off for Schottky and Frenkel pairs, nearly all in halides, and a like calculation of neutral oxygen vacancies was 0.8 eV off."}}, "run_times": {"this_property": ["Our DFT code, r²SCAN single point (16 atoms, 48 k-points): 9 s on 4 vCPUs (AMD EPYC).", "Our DFT code, HSE06 single point (16 atoms, 30 k-points): 26 s on 16 vCPUs (AMD EPYC).", "Our DFT code, r²SCAN single point with band energies (16 atoms, 120 k-points, bands at 4 k-points): 17 s on 4 vCPUs (AMD EPYC).", "Our DFT code, r²SCAN DFPT Γ-point phonons, permittivity and Born charges with their ground state (16 atoms, 48 k-points, further k-points of its own for the field's response): 34 s on 16 vCPUs (AMD EPYC).", "pydefect, finite-size charge corrections, 75 runs: 2 to 3 s each on 4 vCPUs (AMD EPYC), summing to 3.3 min.", "Its runs, timed or not, include those on the perfect crystal, and any on an element, but not those behind its hull of competing phases."]}}